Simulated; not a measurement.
{"formula": "PbTiO3", "space_group": "P4mm", "property": "Seebeck coefficient against doping and temperature", "of": {"carriers": "electrons"}, "method": {"name": "Boltzmann equation at a constant relaxation time, on r²SCAN's bands with spin–orbit coupling", "program": "The DFT code and BoltzTraP2 26.3.1", "known_error": "In our only tests with gaps over 1 eV in r²SCAN, on three oxides and TiCoSb, whose gaps reach 2.2 eV, it fell short of all 14 measured coefficients, typically by a third."}, "notes": ["BoltzTraP2 interpolated the bands from 241 k-points that symmetry leaves distinct, and misses further points near the edges by about 1 meV.", "Each mass is that of one parabolic band with as many electrons and the same conductivity or Seebeck coefficient.", "While one sign of carrier conducts, the coefficient depends on how the relaxation time changes with energy, and not on its length. The second set of values has scattering in proportion to the density of states, which in doped crystals missed measurements by more, nearly always falling short, and sometimes had the wrong sign.", "The highest power factor is sought among the dopings of 10¹⁷ to 10²¹ per cm³ that give the coefficient the carriers' own sign, and leave the Fermi level within 0.5 eV of the gap.", "Doping only moves the Fermi level in the static crystal's bands, which is crude at 10²¹ per cm³. Phonon drag and polarons are left out, and whether the crystal can be so doped or so heated isn't calculated.", "The remaining notes are on the crystal's structure and ground state.", "The gap in r²SCAN is typically 20 to 30% too narrow, by our tests."], "caution": "Some of these results are doubtful; see the notes after them.", "values": {"net_doping_per_cm3": [1e+18, 1e+19, 1e+20, 1e+21], "seebeck_coefficient_microvolt_per_K": {"300 K": [-609, -410, -213, -46], "600 K": [-670, -471, -273, -87], "900 K": [-706, -508, -310, -119]}, "seebeck_coefficient_with_scattering_by_density_of_states_microvolt_per_K": {"300 K": [-598, -400, -204, -37], "600 K": [-657, -459, -260, -71], "900 K": [-689, -491, -292, -98]}, "seebeck_coefficient_by_axis_microvolt_per_K": {"a": {"300 K": [-609, -410, -213, -46], "600 K": [-670, -471, -273, -87], "900 K": [-706, -508, -310, -118]}, "c": {"300 K": [-652, -455, -268, -106], "600 K": [-767, -569, -372, -168], "900 K": [-816, -621, -423, -218]}}, "conductivity_over_relaxation_time_1e18_per_ohm_m_s": {"300 K": [0.027, 0.27, 2.6, 23], "600 K": [0.025, 0.25, 2.5, 22], "900 K": [0.023, 0.23, 2.3, 21]}, "conductivity_over_relaxation_time_by_axis_1e18_per_ohm_m_s": {"a": {"300 K": [0.04, 0.4, 3.9, 34], "600 K": [0.037, 0.37, 3.7, 33], "900 K": [0.035, 0.35, 3.4, 31]}, "c": {"300 K": [3.2e-05, 0.00032, 0.0033, 0.079], "600 K": [5.4e-05, 0.00055, 0.0058, 0.1], "900 K": [8.3e-05, 0.00084, 0.0087, 0.13]}}, "fermi_level_above_the_conduction_band_bottom_eV": {"300 K": [-0.13, -0.07, 0.0, 0.15], "600 K": [-0.3, -0.18, -0.05, 0.14], "900 K": [-0.48, -0.31, -0.12, 0.12]}, "conductivity_mass_in_electron_masses": {"300 K": [1.1, 1.1, 1.1, 1.2], "600 K": [1.1, 1.1, 1.1, 1.3], "900 K": [1.2, 1.2, 1.2, 1.4]}, "seebeck_mass_in_electron_masses": {"300 K": [2.4, 2.4, 2.3, 1.6], "600 K": [2.0, 2.0, 1.9, 1.5], "900 K": [1.7, 1.7, 1.7, 1.5]}, "highest_power_factor_over_relaxation_time_1e10_W_per_m_K2_s": {"300 K": 13, "600 K": 23, "900 K": 33}, "doping_at_that_power_factor_per_cm3": {"300 K": 2e+20, "600 K": 3e+20, "900 K": 5e+20}, "seebeck_coefficient_at_that_power_factor_microvolt_per_K": {"300 K": -171, "600 K": -173, "900 K": -173}, "gap_of_these_bands_eV": 2.13}, "structure": {"cell": {"a": 3.842, "c": 4.486}, "sites": [["Pb", "1a", 0, 0, 0], ["Ti", "1b", 0.5, 0.5, 0.4515], ["O", "1b", 0.5, 0.5, 0.8396], ["O", "2c", 0.5, 0, 0.3486]], "relaxed_in": "r²SCAN", "starting_structure": "a measured one from the Crystallography Open Database"}, "ground_state": {"method": "r²SCAN", "program": "dft", "energy_above_hull_meV_per_atom": 0, "magnetic_order": "none"}, "notes_on_the_results": {"notes": ["The bands have a gap of 2.13 eV, against a gap of 2.15 eV without spin–orbit coupling.", "Within 0.3 eV of their bottom, the conduction bands have minima at Z (one valley). Valleys with a barrier of under 15 meV between them count as one.", "The values without an axis are for grains of all orientations side by side. It can conduct under 5% as well along c as it does at best, so the coefficient there is of little use.", "The remaining notes are on the crystal's structure and ground state.", "Its cell's c ends 8% longer than in the measured structure from which it began, which is beyond the usual error."]}, "run_times": {"this_property": ["r²SCAN+SOC single point with band energies, 2 runs (5 atoms, 150 k-points): 26 s (bands at 70 k-points) and 30 s (bands at 82 k-points) on 4 vCPUs (AMD EPYC).", "r²SCAN+SOC single point with band energies (5 atoms, 150 k-points, bands at 129 k-points): 14 s on 16 vCPUs (AMD EPYC).", "BoltzTraP2, band interpolation and Boltzmann transport (5 atoms, 10 bands, 241 irreducible k-points): 9 s on 4 vCPUs (AMD EPYC).", "BoltzTraP2, band interpolation and search for valleys (5 atoms, 10 bands, 241 irreducible k-points): 4 s on 4 vCPUs (AMD EPYC).", "Together these used 8.3 vCPU-minutes."]}}